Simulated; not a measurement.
{"film": "amorphous In–Ga oxide (In:Ga = 1:5)", "defect": "an oxygen vacancy", "method": "Plane-wave PAW DFT in VASP 6.6.1, with the potentials In_d, Ga_d_GW, Zn, O and H, at 450 eV, in a periodic amorphous cell of about 72 metal atoms, made self-consistent at the one k-point (¼, ¼, ¼). Each run begins with a rough one in PBEsol, which in a charged cell gives a BRMIX warning, as it starts from neutral atoms. Every run is a single point at a structure that r²SCAN relaxed in our DFT code, in a cell that a learned potential had quenched. A defect's structure is a minimum from a search about one site. It needn't be the lowest there, nor its charge the stable one. The cell has one defect for about 100 O, and a uniform background cancels any charge. Its O are matched to the perfect film's by the least movement, which also names any vacant site, and a distance from the defect is from the nearest of that site and its H. r²SCAN and LAK are meta-GGAs, and HSE06 is a screened hybrid. A shift is a core electron's binding energy, as XPS sees it, less its element's mean in the perfect cell. An initial-state shift has no hole, and is that of the depth of r²SCAN's 1s level, for the metals too. A shift with the hole comes from the cost in total energy of taking an electron from one atom's O 1s, In 3d, Ga 2p or Zn 2p shell and out of the cell, while the valence electrons relax, without spin, and the atoms and the other core electrons are held. That cost less the 1s level's depth is set against its mean over eight O, or two atoms of that metal, drawn at random from the perfect cell, and the difference is added to the initial-state shift. A defect's cell is aligned with the perfect one on the levels of the half of the atoms that lie furthest from the defect. The atoms described are any hydroxyl's O, the nearest metal to any H on metal and, where electrons are trapped, the nearby metal or pair of metals whose spheres gain most s electrons in r²SCAN. Beside an H, those must also match the metals that hold the electrons in our DFT code. If that leaves no O or no metal, the most changed one is added, which is that within 4 Å whose 1s level the defect moves most, up or down. In, Ga and Zn count as bonded to O within 2.65, 2.35 and 2.5 Å, and to H within 2.45, 2.2 and 2.25, and H to O within 1.3.", "film's_making": "The film is modelled by 8 cubic, periodic and stoichiometric cells of 180 atoms, with no surface and no hydrogen of their own. A learned potential cooled each from a melt, at 10 K/ps from 1,900 to 700 K, at no pressure. r²SCAN relaxed the cells to zero pressure, though a cube keeps a shear stress of about 1 GPa, and aged them: it put a vacancy (neutral, and +2) or a proton at each O, or a hydride beside each metal atom, relaxed, undid that and relaxed again, and kept any form that was over 0.04 eV lower with no O–O or metal–metal bond. A wider search can still find lower ones. A sputtered or ALD film isn't made so, and its structure may differ.", "known_errors": "An initial-state shift can have the wrong sign beside a defect: in our first 450 or so defects, r²SCAN's hole added 0.4 to 1.0 eV at a hydroxyl, and took 0.3 to 1.0 eV from a metal with trapped electrons, 0.2 ± 0.1 from a hydride's metal and 0.1 ± 0.2 from an O beside a vacancy. Beside a charged defect that was alone, with no free carriers, the shifts would be roughly 0.2 eV higher for each positive charge and lower for each negative one, which can be 100% of them, and that isn't added. The few drawn atoms leave the zero of the shifts with a hole unsure by about 0.04 eV, or 8% of a shift of 0.5 eV. In five defects' cells, a cutoff of 600 eV or four k-points moved r²SCAN's shifts by at most 0.01 eV, or 2% of their mean size. Between gases, such shifts were within about 5% of those of PySCF with all electrons, though each metal had only two or three gases. No larger cell was tried, and no second code has repeated a film.", "lab_check": "Against hydroxyls' measured O 1s shifts in eight crystalline hydroxides and oxyhydroxides, r²SCAN's were 14% (0.16 eV) off on average, mostly too small, which passes our bar of 25%. LAK's and HSE06's were 12% off. In amorphous InGaZnO₄, ZnGa₂O₄ and ZnAl₂O₄, seven separations of O 1s from a metal's line, less the same in that metal's own oxide, were 92% (0.23 eV) off in r²SCAN, which misses that bar, though the sources themselves scatter by 0.1 to 0.3 eV. The shifts of metal–metal bonds in GaSe and InSe had the right sign and were 33% too small, but are too few for a test. No shift at a vacancy or a hydride was checked.", "series": "XPS shifts: oxygen vacancies in amorphous In–Ga oxide (In:Ga = 1:5)", "cell": {"name": "cell 3, site 95", "atoms_with_no_defect": "In12 Ga60 O108", "side_Å": 13.06, "film's_density_g/cm³": 5.5}, "charge": "+2", "metals_about_the_vacant_site_in_the_perfect_film": "Ga3", "atoms_within_4_Å_of_the_defect_or_described_below,_by_their_numbers_in_this_cell,_xyz_in_Å": "the vacant site: 0.00 0.00 0.00; O 128: -1.94 -0.04 -0.63; Ga 22: -1.12 -1.67 -0.43; Ga 39: -1.38 1.71 -0.90; O 172: 0.32 -1.74 -1.68; O 173: 2.67 -0.57 -0.16; O 79: -1.21 2.43 0.82; O 99: -0.72 -2.70 0.98; Ga 30: 2.47 -0.28 1.67; Ga 41: 2.13 -1.52 -1.63; O 104: 1.22 -0.95 2.72; O 139: 1.35 1.31 -2.56; Ga 68: -0.02 -2.38 2.64; O 147: -0.58 2.85 -2.05; O 114: 3.04 1.43 1.37; O 124: -2.06 -2.56 -1.77; O 120: 1.36 3.54 0.04; Ga 54: 1.35 3.20 -1.82; O 80: -3.19 2.10 -1.05; Ga 71: -0.69 -2.42 -3.08", "about_this_form": ["A wider search in r²SCAN has since found a lower form at this site and charge.", "The film doesn't go back once this defect is undone, so its changes include a lasting rearrangement."], "atoms": [{"line": "O 1s of atom 172", "is": "the most changed O within 4 Å", "neighbours_(and_how_many_O_each_metal_has)": "Ga at 1.82 Å (4 O), Ga at 1.85 Å (4 O), Ga at 1.91 Å (4 O)", "from_the_defect_Å": 2.44, "in_the_perfect_film": "Ga at 1.83 Å (5 O), Ga at 1.83 Å (5 O), Ga at 2.04 Å (5 O)", "moved_from_there_Å": 0.36, "initial-state_shift_in_r²SCAN_eV": 0.65, "of_which_the_change_from_the_perfect_film_eV": 0.76, "shift_with_the_hole_eV": {"r²SCAN": 0.82, "LAK": 0.83, "HSE06": 0.87}}, {"line": "Ga 2p of atom 54", "is": "the most changed metal within 4 Å", "neighbours": "O at 1.87, 1.89, 1.96, 1.97 and 2.03 Å; nearest metal Ga at 2.97 Å", "from_the_defect_Å": 3.92, "in_the_perfect_film": "O at 1.81, 1.84, 1.84 and 1.86 Å; nearest metal In at 2.85 Å", "moved_from_there_Å": 0.61, "initial-state_shift_in_r²SCAN_eV": -0.39, "of_which_the_change_from_the_perfect_film_eV": -0.4, "shift_with_the_hole_eV": {"r²SCAN": -0.37, "LAK": -0.36, "HSE06": -0.39}}], "other_atoms_within_4_Å": {"columns": "the atom (and its neighbours), its distance from the defect in Å, its initial-state shift in r²SCAN, and the change in that from the perfect film, in eV", "rows": ["O 128 (Ga3) 2.04 0.57 -0.03", "Ga 22 (4 O, was 5 O) 2.06 0.31 0.21", "Ga 39 (4 O) 2.38 0.29 -0.09", "O 173 (Ga3, was InGa3) 2.74 0.36 -0.05", "O 79 (Ga3) 2.84 0.36 0.03", "O 99 (InGa2) 2.96 0.13 -0.05", "Ga 30 (4 O) 2.99 0.86 0.38", "Ga 41 (4 O, was 5 O) 3.08 -0.30 -0.01", "O 104 (Ga3) 3.13 0.71 0.16", "O 139 (Ga3) 3.18 -0.55 -0.48", "Ga 68 (4 O) 3.55 -0.07 -0.04", "O 147 (InGa2) 3.56 0.15 -0.01", "O 114 (Ga3) 3.63 0.28 -0.44", "O 124 (Ga3) 3.73 0.30 0.20", "O 120 (Ga3) 3.79 -0.36 -0.41", "O 80 (Ga3, was InGa2) 3.96 0.16 0.34", "Ga 71 (4 O, was 5 O) 3.97 0.26 0.37"]}, "initial-state_shifts_in_r²SCAN_of_the_cell's_107_O": {"mean_change_from_the_perfect_film_of_the_12_within_4_Å_eV": 0.0, "greatest_eV": {"here": 1.19, "at_the_same_sites_in_the_perfect_film": 0.94}, "number_over_+0.8_eV": {"here": 3, "at_the_same_sites_in_the_perfect_film": 2}}, "rough_addition_to_the_shifts_beside_the_defect_if_it_were_alone,_with_no_background_or_free_carriers,_as_a_point_charge_in_the_film's_calculated_static_permittivity_eV": 0.43, "mean_seconds_for_one_hole_on_16_vCPUs,_with_the_last_two_starting_from_r²SCAN's_orbitals": {"the start in PBEsol": 290, "r²SCAN": 352, "LAK": 404, "HSE06": 2862}, "run_times": ["r²SCAN ground state, with core levels and field gradients, in VASP, 2 runs (179 to 180 atoms): 642 to 1,043 s each on 16 vCPUs (AMD EPYC, Intel Xeon).", "single points with a core hole in r²SCAN, then LAK, then HSE06, in VASP, 2 runs (179 atoms): 3,316 to 4,504 s each on 16 vCPUs (AMD EPYC, Intel Xeon).", "LAK ground state, with core levels and field gradients, in VASP (179 atoms): 882 s on 16 vCPUs (AMD EPYC).", "HSE06 ground state, with core levels and field gradients, in VASP (179 atoms): 2,910 s on 16 vCPUs (AMD EPYC)."]}